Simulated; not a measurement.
{"formula": "Rb2CoBr4", "space_group": "Pnma", "property": "altermagnetism and spin splitting", "method": {"name": "r²SCAN+U+rVV10 (U = 2.3 eV on Co)", "program": "dft", "known_error": "Its classing of a given order agreed with a second analysis for all 137 antiferromagnets in our tests, so it is as sure as the calculated order and structure."}, "notes": ["The remaining notes are on the crystal's structure and ground state.", "In our tests on five chlorides and bromides, the gap in r²SCAN with a U was up to 1.5 eV too narrow.", "r²SCAN+U+rVV10 can choose the wrong magnetic order, or give one to a crystal that really has none."], "structure": {"cell": {"a": 9.687, "b": 7.48, "c": 13.16}, "sites": [["Rb", "4c", 0.0201, 0.25, 0.1704], ["Rb", "4c", 0.3766, 0.25, 0.9149], ["Co", "4c", 0.2744, 0.25, 0.5753], ["Br", "4c", 0.0217, 0.25, 0.9076], ["Br", "4c", 0.184, 0.25, 0.4046], ["Br", "8d", 0.1751, 0.508, 0.6544]], "relaxed_in": "r²SCAN+U+rVV10 (U = 2.3 eV on Co)", "starting_structure": "a calculated one from the Materials Project"}, "values": {"is_altermagnet": false, "largest_spin_moment_within_a_sphere_μB": 2.58, "best_other_order_less_best_altermagnet_meV_per_magnetic_atom": -1.5}, "ground_state": {"method": "r²SCAN+U+rVV10", "program": "dft", "energy_above_hull_meV_per_atom": 0, "magnetic_order": "antiferromagnetic"}, "notes_on_the_results": {"notes": ["In the calculated order, spins are opposed in half of the Co–Co pairs at 6.08 Å and in none at 6.68 Å. The real crystal's pattern can be another.", "It isn't an altermagnet, since a translation takes one spin's atoms to the other's, which makes the two spins' bands the same at every k-point. Of the orders that were searched, the best altermagnet lies 1.5 meV per Co higher. That compares the best order of each sort on the structure and k-points of the search's rougher runs, and so leaves out what each gains by relaxing."]}}